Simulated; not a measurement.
{"series": "on bare Al(111): MF₆ dissociates at its bond to F", "what_changes": "the central atom M", "about": "These values are gathered from the members' own records, and the series may have further members that aren't given here. A pair of members is compared in the methods that have both. The methods disagree on it if two put it in opposite orders, each by more than any stated margin, and it's otherwise too close to tell if one is within that margin. Signs are counted likewise. A percentage is null where the mean size is within the margin. Agreement between methods doesn't show that they're right.", "quantities": [{"quantity": "the adsorption energy, in eV", "methods_and_checks": ["Plane-wave PAW DFT on slabs in the DFT code, with no zero-point terms. A learned potential proposed the structures, r²SCAN+rVV10 converged them, and any other method is a single point on those. This sort of step missed our check against measurements. Against 10 barriers from the gas to the dissociation of H₂, CH₄ and NH₃ on elemental metals, derived from experiments, r²SCAN+rVV10 was off by 0.34 eV on average (55% of their mean size), and too low in 9. Of 24 differences over 0.3 eV between those cases, r²SCAN+rVV10 had the right sign in 24, and was off by 0.26 eV (35%) on average. Most of the references are for a rigid face, where ours relaxes. That of H₂ on Ru is on the way in from the gas, where ours is a later saddle. No precursor was checked. RPBE has no dispersion term, so can put a state that dispersion binds, as it does a large adsorbed molecule, far too high. The methods' agreement is therefore also counted without it."], "members": [{"member": "Mo", "note": "Its own record lists a doubt.", "r²SCAN+rVV10": -3.64, "rev-vdW-DF2": -2.96, "RPBE": -2.22}, {"member": "W", "note": "Its own record lists a doubt. Its path starts with one bond already parted, for which no saddle was located.", "r²SCAN+rVV10": -1.6, "rev-vdW-DF2": -1.23, "RPBE": -0.41}], "agreement": {"margin": 0.03, "all methods but RPBE": {"on_each_member's_sign": {"agree": 2, "disagree": 0}, "on_each_pair's_order": {"agree": 1, "disagree": 0}}, "all methods": {"on_each_member's_sign": {"agree": 2, "disagree": 0}, "on_each_pair's_order": {"agree": 1, "disagree": 0}}, "rev-vdW-DF2 against r²SCAN+rVV10": {"on_each_member's_sign": {"agree": 2, "disagree": 0}, "on_each_pair's_order": {"agree": 1, "disagree": 0}, "mean_difference": 0.525, "mean_absolute_difference_as_percent_of_the_mean_size": 20.0, "mean_absolute_difference_in_changes_between_members_as_percent_of_their_mean_size": 15.2}, "RPBE against r²SCAN+rVV10": {"on_each_member's_sign": {"agree": 2, "disagree": 0}, "on_each_pair's_order": {"agree": 1, "disagree": 0}, "mean_difference": 1.31, "mean_absolute_difference_as_percent_of_the_mean_size": 49.8, "mean_absolute_difference_in_changes_between_members_as_percent_of_their_mean_size": 11.3}}}, {"quantity": "the reaction energy, in eV", "methods_and_checks": ["Plane-wave PAW DFT on slabs in the DFT code, with no zero-point terms. A learned potential proposed the structures, r²SCAN+rVV10 converged them, and any other method is a single point on those. This sort of step missed our check against measurements. Against 10 barriers from the gas to the dissociation of H₂, CH₄ and NH₃ on elemental metals, derived from experiments, r²SCAN+rVV10 was off by 0.34 eV on average (55% of their mean size), and too low in 9. Of 24 differences over 0.3 eV between those cases, r²SCAN+rVV10 had the right sign in 24, and was off by 0.26 eV (35%) on average. Most of the references are for a rigid face, where ours relaxes. That of H₂ on Ru is on the way in from the gas, where ours is a later saddle. No precursor was checked. RPBE has no dispersion term, so can put a state that dispersion binds, as it does a large adsorbed molecule, far too high. The methods' agreement is therefore also counted without it."], "members": [{"member": "Mo", "note": "Its own record lists a doubt.", "r²SCAN+rVV10": -4.24, "rev-vdW-DF2": -3.65, "RPBE": -2.48}, {"member": "W", "note": "Its own record lists a doubt.", "r²SCAN+rVV10": -1.59, "rev-vdW-DF2": -1.48, "RPBE": -0.3}], "agreement": {"margin": 0.03, "all methods but RPBE": {"on_each_member's_sign": {"agree": 2, "disagree": 0}, "on_each_pair's_order": {"agree": 1, "disagree": 0}}, "all methods": {"on_each_member's_sign": {"agree": 2, "disagree": 0}, "on_each_pair's_order": {"agree": 1, "disagree": 0}}, "rev-vdW-DF2 against r²SCAN+rVV10": {"on_each_member's_sign": {"agree": 2, "disagree": 0}, "on_each_pair's_order": {"agree": 1, "disagree": 0}, "mean_difference": 0.35, "mean_absolute_difference_as_percent_of_the_mean_size": 12.0, "mean_absolute_difference_in_changes_between_members_as_percent_of_their_mean_size": 18.1}, "RPBE against r²SCAN+rVV10": {"on_each_member's_sign": {"agree": 2, "disagree": 0}, "on_each_pair's_order": {"agree": 1, "disagree": 0}, "mean_difference": 1.53, "mean_absolute_difference_as_percent_of_the_mean_size": 52.3, "mean_absolute_difference_in_changes_between_members_as_percent_of_their_mean_size": 17.7}}}]}